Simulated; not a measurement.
{"formula": "C11H9BrN2O2", "space_group": "P-1", "property": "relaxed structure and formation energy", "method": {"name": "r²SCAN+rVV10", "program": "dft", "known_error": "On molecular and organic crystals with hydrogen in our tests, none with a Hubbard U, it put 14 formation energies 0.1 eV per atom below their measured enthalpies, and made volumes 5% too small, on average. Its competing phases and elements may have used any of our builds. Put on one zero, their energies agreed within 0.13 meV per atom in nine of ten, but about one magnetic run in fifty ended in another state."}, "notes": ["The hull is built from a list of measured and predicted phases of these elements, in the same method. Most of those were relaxed by a learned potential and then loosely by DFT, which in a few left the potential's cell as it was.", "The formation energy leaves out zero-point energy, which matters with so much hydrogen, and in our tests those of compounds rich in N–H bonds lay 0.06 to 0.19 eV per atom below their measured enthalpies.", "The cohesive energy is relative to free atoms, and not to free molecules.", "An organic compound can lie far above the hull and still keep, since its bonds change only over high barriers.", "The groups are judged by their atoms' distances, and leave out bonds to metals.", "A label such as C1 counts that element's sites, in the structure's order.", "The formation energy is relative to graphite, H₂ molecules, O₂ molecules, N₂ molecules and solid Br₂.", "Our list of phases has no other structure of this formula, so none was compared.", "In a crystal of molecules, the gap in r²SCAN+rVV10 was typically 35 to 45% narrower than by G₀W₀ in our tests."], "structure": {"cell": {"a": 5.205, "b": 10.125, "c": 11.05, "alpha": 70.28, "beta": 75.69, "gamma": 75.5}, "sites": [["C", "2i", 0.0008, 0.2071, 0.408], ["C", "2i", 0.0789, 0.5003, 0.7615], ["C", "2i", 0.0962, 0.4452, 0.3384], ["C", "2i", 0.1348, 0.3056, 0.4192], ["C", "2i", 0.2155, 0.9388, 0.1663], ["C", "2i", 0.2411, 0.0775, 0.0913], ["C", "2i", 0.3045, 0.2651, 0.5186], ["C", "2i", 0.354, 0.8652, 0.269], ["C", "2i", 0.4141, 0.1404, 0.1222], ["C", "2i", 0.4444, 0.9285, 0.7766], ["C", "2i", 0.4751, 0.0678, 0.7013], ["H", "2i", 0.0321, 0.5572, 0.1461], ["H", "2i", 0.0831, 0.8856, 0.1447], ["H", "2i", 0.1518, 0.5847, 0.7758], ["H", "2i", 0.1329, 0.134, 0.0112], ["H", "2i", 0.251, 0.4237, 0.731], ["H", "2i", 0.2263, 0.0627, 0.5863], ["H", "2i", 0.3231, 0.4868, 0.4226], ["H", "2i", 0.3117, 0.8764, 0.7546], ["H", "2i", 0.3275, 0.7582, 0.3251], ["O", "2i", 0.214, 0.5399, 0.3486], ["O", "2i", 0.4187, 0.3562, 0.527], ["N", "2i", 0.1079, 0.8766, 0.5983], ["N", "2i", 0.3272, 0.13, 0.5992], ["Br", "2i", 0.4665, 0.3286, 0.0208]], "relaxed_in": "r²SCAN+rVV10", "before_relaxation": {"source": "a measured one from the Crystallography Open Database", "space_group": "P-1", "cell": {"a": 5.278, "b": 10.234, "c": 11.575, "alpha": 69.79, "beta": 78.59, "gamma": 75.84}, "sites": [["C", "2i", 0.0009, 0.2084, 0.4104], ["C", "2i", 0.0706, 0.5036, 0.7583], ["C", "2i", 0.0994, 0.4427, 0.3431], ["C", "2i", 0.1363, 0.3067, 0.4226], ["C", "2i", 0.224, 0.9396, 0.1657], ["C", "2i", 0.2518, 0.0756, 0.0923], ["C", "2i", 0.3009, 0.2656, 0.5217], ["C", "2i", 0.3581, 0.8657, 0.2678], ["C", "2i", 0.42, 0.1385, 0.1244], ["C", "2i", 0.4442, 0.931, 0.7751], ["C", "2i", 0.4727, 0.0674, 0.7022], ["H", "2i", 0.0236, 0.5477, 0.1665], ["H", "2i", 0.1108, 0.896, 0.1457], ["H", "2i", 0.1179, 0.5822, 0.7707], ["H", "2i", 0.1608, 0.123, 0.0239], ["H", "2i", 0.2271, 0.4418, 0.7361], ["H", "2i", 0.258, 0.078, 0.593], ["H", "2i", 0.304, 0.495, 0.42], ["H", "2i", 0.3322, 0.8863, 0.7557], ["H", "2i", 0.3367, 0.7741, 0.3152], ["O", "2i", 0.2151, 0.5396, 0.3508], ["O", "2i", 0.4134, 0.356, 0.5318], ["N", "2i", 0.108, 0.8709, 0.597], ["N", "2i", 0.3276, 0.1318, 0.5994], ["Br", "2i", 0.4724, 0.3228, 0.0249]]}}, "values": {"formation_energy_eV_per_atom": -0.157, "energy_above_hull_meV_per_atom": 278, "cohesive_energy_eV_per_atom": 5.06, "band_gap_eV": 3.17, "gap_is_direct": true, "least_direct_gap_eV": 3.17, "density_g_per_cm3": 1.79, "volume_Å3_per_atom": 10.44, "magnetic_order": "none", "covalent_groups_of_non_metals_per_formula_unit": {"C11H9BrN2O2": 1}, "dimensions_of_bonding": 0, "is_polar": false, "nearest_neighbours_Å": {"H–N": 1.02, "H–O": 1.03, "C–H": 1.08, "C–N": 1.16, "C–O": 1.25, "C–C": 1.38, "C–Br": 1.91}, "neighbours": {"C1": "1 N at 1.16 Å and 1 C at 1.40 Å (N–C–C 178°)", "C2": "3 H at 1.09 Å and 1 C at 1.48 Å", "C3": "1 O at 1.31 Å and 2 C at 1.39 and 1.48 Å", "C4": "3 C (1 at 1.39, 1 at 1.40 and 1 at 1.47 Å)", "C5, C6, C8 and C10": "1 H at 1.08 Å and 2 C at 1.38 to 1.40 Å (C–C–C 117 to 122°)", "C7": "1 O at 1.25 Å, 1 N at 1.35 Å and 1 C at 1.47 Å", "C9": "2 C at 1.38 and 1.39 Å (123° apart) and 1 Br at 1.91 Å", "C11": "2 C at 1.40 Å and 1 N at 1.40 Å", "H1, H2, H3, H4, H5, H8 and H9": "1 C at 1.08 to 1.09 Å", "H6": "1 N at 1.02 Å, facing 1 N at 2.08 Å (N–H···N 161°)", "H7": "1 O at 1.03 Å, facing 1 O at 1.50 Å (O–H···O 153°)", "O1": "1 H at 1.03 Å and 1 C at 1.31 Å", "O2": "1 C at 1.25 Å", "N1": "1 C at 1.16 Å", "N2": "1 H at 1.02 Å and 2 C at 1.35 and 1.40 Å (C–N–C 128°)", "Br": "1 C at 1.91 Å"}, "lowest_mixture_of_other_formulas": [{"formula": "C", "share_of_atoms": 0.42}, {"formula": "(NH4)2CO3·H2O", "space_group": "Pnma", "share_of_atoms": 0.34, "formation_energy_eV_per_atom": -0.855, "structure_is_from": "OQMD"}, {"formula": "NH4Br", "space_group": "P-43m", "share_of_atoms": 0.24, "formation_energy_eV_per_atom": -0.6, "structure_is_from": "the Materials Project"}], "energy_above_that_mixture_meV_per_atom": 278}, "measured": ["Measured at 298 K: a = 5.278 Å, b = 10.234 Å, c = 11.575 Å, α = 69.79°, β = 78.59° and γ = 75.84° (Ghosh et al., Acta Crystallographica C, 1999; COD 2009246). The relaxed volume is 7.5% smaller. In the measured cell, the relaxed fractional coordinates put every atom but H within 0.07 Å of its measured place, and every H within 0.30 Å. A measured place of H is often rough, above all where it was found with X-rays, which hardly see H and put it too near the atom that it is bonded to."], "notes_on_the_results": {"notes": ["DFT reaches this structure both by itself and after a learned potential has taken the relaxation's first steps. No distortion of lower symmetry was looked for, except any that an order of spins or orbitals brings, so the crystal may be unstable against one.", "Its volume ends 7% smaller than in the measured structure from which it began. The calculation leaves out thermal and zero-point expansion.", "The strongest bonds, judged by their lengths, form separate C₁₁H₉O₂N₂Br groups, and the shortest contact between those is H–N at 2.08 Å. Between atoms other than H it is N–N at 2.89 Å.", "No moments survive from a start with parallel spins.", "The band gap is direct, at the zone-boundary point k = (0.5, 0, 0). The valence bands are as high at a point near k = (0.46, −0.19, 0.03), to within 0.01 eV. Here k is in the reciprocal axes of the conventional cell."]}, "run_times": {"relaxation_and_ground_state": ["The learned potential PET-MAD, first guess at the structure, which DFT may not use (50 atoms): 39 s on 4 vCPUs (AMD EPYC).", "r²SCAN+rVV10 single point, 2 runs (50 atoms, 24 k-points, spin-polarised): 14 to 18 s each on 16 vCPUs (AMD EPYC).", "r²SCAN+rVV10 relaxation, 5 runs (50 atoms): from 10 s (20 k-points, 2 steps) to 33 s (24 k-points, 15 steps) on 16 vCPUs (AMD EPYC), summing to 1.7 min.", "r²SCAN+rVV10 single point with band energies, 3 runs (50 atoms, 20 k-points): from 12 s (bands at 45 k-points) to 19 s (bands at 82 k-points) on 16 vCPUs, summing to 44 s.", "Together these used 50 vCPU-minutes."]}}